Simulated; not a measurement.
{"fragment": "cyclo[CH(SiCl)CHCHCHCH]", "formula": "SiC5H5Cl", "face": "NiSi(010)", "about": "Part of a network of reactions for the thermal atomic layer deposition of NiSi on itself. The slab was cut from the crystal at rev-vdW-DF2's lattice (a = 5.156, b = 3.364, c = 5.600 Å), and is 6.7 Å thick, with its lowest 40% of atoms held and Ni and Si outermost. In rev-vdW-DF2 its surface energy is 16% above that of the lowest face that was tried, (111), at chemical potentials midway between those of the film's equilibria with its two neighbouring solids. In rev-vdW-DF2's tests of this slab with Cl, CO and an adatom, a finer k-mesh than the energies' moved an energy of adsorption by up to 0.01 eV (0.9%), a wider cell (where the site was the same) by 0.05 eV (3.9%), and more held layers by 0.03 eV (2.3%), where the percentages are of those energies' mean size. Large adsorbates in the wide cell also shift the top atoms sideways, by up to 0.5 Å, which those tests don't cover. ", "method": "Plane-wave PAW DFT. rev-vdW-DF2 made the structures and vibrations, from starts that learned potentials proposed, and r²SCAN+rVV10, optB88-vdW and RPBE are single points on those structures. optB88-vdW is close kin to rev-vdW-DF2, so their agreement shows little, and RPBE has no dispersion, so it binds large fragments too weakly. A star marks what is adsorbed. Each fragment is alone in its cell on a clean face, where a film that grows is crowded and rough. Energies are electronic, with no zero-point energy unless they say so. The slab is Ni40Si40, with its lowest 32 atoms held, in a cell of 1.16 nm² by 22.5 Å, with a dipole correction. Its k-mesh is 2×2 shifted for structures and 3×3 shifted for energies, which are extrapolated from a Gaussian smearing of 0.2 eV. Each energy had a search for lower electronic states. rev-vdW-DF2's also tested for a magnet, and the other methods have spin only where it found one. Free molecules and solids were relaxed in rev-vdW-DF2 too, in cells and meshes of their own, and each method has one cutoff for them and the slab. Atoms count as bonded within 1.22 times the sum of their covalent radii plus 0.1 Å, and hollows of different stacking aren't told apart. Wavenumbers are with the slab held still, so by the reduced mass the stretch of a bond to one of its atoms is too low, by up to about half where that atom is much the lighter.", "search": "The learned potential PET-MAD relaxed 112 starts, which were made by docking it at random sites. It then tried 96 changes to the lowest. Another learned potential relaxed 144 more starts. DFT relaxed 4 of the proposed structures.", "known_errors": ["Against 9 binding energies of H, O and small molecules on Ru, Rh and Ir, derived from measurements, the mean absolute error was 0.33 eV (29% of the mean size) in rev-vdW-DF2, 0.49 (43%) in r²SCAN+rVV10, 0.33 (29%) in optB88-vdW and 0.29 (25%) in RPBE. In rev-vdW-DF2, all of them were too strong. RPBE's error is mostly that of NH₃ and two alkanes, which it binds too weakly or not at all. In rev-vdW-DF2, 7 differences between them of over 0.2 eV (0.61 on average) were 25% off, and 100% had the right sign. So rev-vdW-DF2 missed our pass mark (0.2 eV and 25%, with differences under 50% off and 85% right in sign). Trends between faces are barely tested. No measured case had a halogen, a precursor or a large ligand, or was on Mo or a compound.", "A random 75 early fragments were searched again, about three times as hard and from another seed. In rev-vdW-DF2 that found a state over 0.1 eV lower (3% of a mean formation energy) in 6 of them, by at most 0.8 eV. The larger ones among them had had about 50 to 65 starts on PET-MAD, where later ones have 112."], "first_starts_that_became_something_else_on_PET-MAD": {"[Cl][Si]1[CH]2[CH][CH][CH][CH]21*": 13, "cyclo[CH(Si)CHCHCHCH]* + Cl*": 6, "(Cp)* + Cl* + Si*": 1, "cyclo[C(SiHCl)CHCHCHCH]*": 1, "others": 1}, "formation_energy_eV": {"reaction": "HCl(g) + SiH4(g) + 5 CH4(g) → cyclo[CH(SiCl)CHCHCHCH]* + 10 H2(g)", "rev-vdW-DF2": 2.63, "r²SCAN+rVV10": 2.97, "optB88-vdW": 2.71, "RPBE": 4.85, "range": "2.22 eV, 67% of their mean size (0.34 eV without RPBE)", "signs": "agree"}, "in_rev-vdW-DF2": {"bonded": "Si to 1 Ni and 2 Si; C to 1 Si (×2); C to 1 Ni (×2)", "bonds_to_the_slab_Å": {"Si2–Ni(s)": [2.33], "Si2–Si(s)": [2.33, 2.71], "C5–Si(s)": [1.93], "C7–Si(s)": [1.93], "C9–Ni(s)": [2.15], "C11–Ni(s)": [2.35]}, "own_bonds_Å": {"Cl1–Si2": 2.11, "Si2–C3": 1.96, "C3–C5": 1.55, "C5–C7": 1.54, "C7–C9": 1.52, "C3–C11": 1.51, "C9–C11": 1.39}, "bader_charge_e": -1.16, "bader_charges_e": {"Cl1": -0.75, "Si2": 1.34, "C3": -0.57, "C5": -0.6, "C7": -0.58, "C9": -0.13, "C11": -0.08}, "work_function_eV": {"clean": 5.01, "with_it": 4.67}, "d_band_centre_of_the_bonded_atoms_when_clean_eV": -1.77, "largest_move_of_a_slab_atom_Å": 0.4, "poses_and_their_eV_above_it_on_the_structures_mesh": [["Si to 1 Ni and 2 Si; C to 1 Si (×2); C to 1 Ni (×2)", 0.0], ["Si to 2 Ni; C to 1 Si (×2); C to 1 Ni (×2)", 0.09], ["Cl to 1 Ni; Si to 2 Ni and 1 Si; C to 1 Ni (×2); C to 1 Si (×2)", 0.14], ["Si to 1 Ni and 1 Si; C to 1 Si (×2); C to 1 Ni (×2)", 0.24]], "structure_Å": "Cl1 0.00 0.00 3.13; Si2 -0.41 -1.27 1.49; C3 -1.22 -2.85 2.32; H4 -1.03 -2.69 3.41; C5 -0.50 -4.14 1.83; H6 0.37 -4.39 2.44; C7 -1.55 -5.28 1.82; H8 -1.32 -6.11 2.50; C9 -2.86 -4.57 2.11; H10 -3.76 -5.10 2.43; C11 -2.68 -3.19 2.20; H12 -3.46 -2.51 2.54; Si(s) 0.21 -3.53 0.14; Si(s) -2.04 -0.54 0.00; Ni(s) 1.39 -1.58 0.05; Si(s) -2.05 -5.75 0.02; Ni(s) -3.57 -3.96 0.17"}, "run_times": ["a search for a fragment's poses with the learned potential PET-MAD (92 atoms): 1,523 s on 16 vCPUs (Intel Xeon).", "relaxations with a learned potential, and not DFT (92 atoms): 20 s on one shared H100.", "rev-vdW-DF2 relaxation of a slab, 5 runs (80 to 92 atoms): 40 to 401 s each on 16 vCPUs (AMD EPYC, Intel Xeon).", "rev-vdW-DF2 single point on a slab, with a search for lower electronic states, 4 runs (80 to 92 atoms): 25 to 436 s each on 16 vCPUs (AMD EPYC, Intel Xeon).", "r²SCAN+rVV10 single point on a slab, with a search for lower electronic states, 2 runs (80 to 92 atoms): 233 to 243 s each on 16 vCPUs (AMD EPYC, Intel Xeon).", "optB88-vdW single point on a slab, with a search for lower electronic states, 2 runs (80 to 92 atoms): 48 to 148 s each on 16 vCPUs (Intel Xeon).", "RPBE single point on a slab, with a search for lower electronic states, 2 runs (80 to 92 atoms): 28 to 34 s each on 16 vCPUs (AMD EPYC).", "rev-vdW-DF2 force constants of an adsorbate by finite differences in the DFT code, 2 runs (92 atoms): 498 to 646 s each on 16 vCPUs (AMD EPYC, Intel Xeon)."]}